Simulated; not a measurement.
{"formula": "Sc2Ag3Sn3", "space_group": "Pmmm", "property": "orbital make-up of the electronic states", "method": {"name": "r²SCAN, with Löwdin's projections of the states", "program": "our DFT code", "known_error": "In our tests on 61 crystals, our DFT code and VASP agreed within 0.05 eV on a centre and 1 point on a share nine times in ten, but another choice of orbitals often changes a share by 10 to 60% of itself, and typically moves a centre by 0.1 eV, or by 0.3 for an early metal's d and 0.7 for a metal's p."}, "notes": ["Our DFT code projects the states on free atoms' orbitals, made orthogonal by Löwdin's method, and our own script averages over energy, so counts and shares are approximate.", "A shell's centre is the mean energy of the middle 80% of its filled states, over all its element's atoms, and its marks are the means around their 10% and 90% points. Its count includes its share of the bonds, so a formally empty shell has one too.", "Energies are from the Fermi level, and states are counted down to −12 eV, or −17 for Sc 3d, Sn 5s and Sn 5p. A shell may have gaps between its marks, so its centre is a mean and needn't be a level. Weight in a distant band can pull a mark far out, and the centre too.", "Densities of states are of both spins, and are converged to about 5%, except beside narrow peaks and in dips. Those at the Fermi level are averaged over about 0.1 eV, so beside a steep edge they take in its tail.", "The rest of the states lies in shells that aren't named, such as most elements' outer s, or in no orbital, as between the atoms. Most metals' empty p shells aren't projected on, so their neighbours' counts and shares take in part of that weight.", "The d shell of Sc is wide enough to take in part of the neighbours' states, so its weight in the filled states and at the Fermi level can be too high.", "These states are calculated without spin–orbit coupling, which would split Sn 5p.", "The remaining notes are on the crystal's structure and ground state.", "r²SCAN puts grey tin, the reference for Sn, about 0.1 eV per atom too far below white tin, the metal (against the real difference in Mehl et al., arXiv:2010.07168). So a metal's formation energy can be about 0.1 eV too high for each Sn atom, as our fit to measured intermetallics also finds, with a wide scatter. That changes its energy above the hull only where elemental Sn is a competing phase."], "values": {"filled_shells": {"Sc 3d": {"electrons_per_atom": 2.0, "centre_eV": -1.77, "lower_mark_eV": -5.9, "upper_mark_eV": -0.3}, "Ag 4d": {"electrons_per_atom": 9.8, "centre_eV": -4.97, "lower_mark_eV": -5.7, "upper_mark_eV": -3.9}, "Sn 5s": {"electrons_per_atom": 1.5, "centre_eV": -7.47, "lower_mark_eV": -9.8, "upper_mark_eV": -2.6}, "Sn 5p": {"electrons_per_atom": 3.0, "centre_eV": -3.05, "lower_mark_eV": -6.6, "upper_mark_eV": -0.7}}, "states_at_the_fermi_level_per_eV_per_atom": 0.33, "mean_states_per_eV_per_atom_in_ranges_from_the_fermi_level": {"−1.5 to 0 eV": 0.5, "−0.3 to 0 eV": 0.42, "0 to 0.3 eV": 0.31, "0 to 1.5 eV": 0.43}, "shares_at_the_fermi_level_percent": {"Sc 3d": 50, "Sn 5p": 25, "Ag 4d": 5, "Sn 5s": 2, "the rest": 19}, "states_at_the_fermi_level_per_eV_per_atom_of_its_element": {"Sc 3d": 0.66, "Ag 4d": 0.047, "Sn 5s": 0.016, "Sn 5p": 0.22}}, "structure": {"cell": {"a": 4.356, "b": 4.563, "c": 8.323}, "sites": [["Sc", "2q", 0, 0, 0.2528], ["Ag", "1e", 0, 0.5, 0], ["Ag", "2t", 0.5, 0.5, 0.2362], ["Sn", "1b", 0.5, 0, 0], ["Sn", "1d", 0.5, 0, 0.5], ["Sn", "1g", 0, 0.5, 0.5]], "relaxed_in": "r²SCAN", "starting_structure": "a calculated one from the Alexandria database"}, "ground_state": {"method": "r²SCAN", "program": "our DFT code", "energy_above_hull_meV_per_atom": 57, "magnetic_order": "none"}, "notes_on_the_results": {"notes": ["Within 1.5 eV of the Fermi level the density of states, per eV and atom and averaged over about 0.1 eV, is highest (0.66) at the upper end of that range. Within 1.5 eV of the Fermi level it is lowest (0.30) at +0.10 eV."]}, "run_times": {"this_property": ["Our DFT code, r²SCAN single point with density of states (8 atoms, 320 k-points, 1,800-point k-mesh for the density of states): 24 s on 16 vCPUs (AMD EPYC)."]}}